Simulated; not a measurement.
{"formula": "Nb2Ir2InBi", "space_group": "I-42d", "property": "Mössbauer parameters", "of": {"nucleus": "193Ir"}, "method": {"name": "r²SCAN", "program": "dft", "known_error": "These runs use's own PAW data, which differ from the ground state's."}, "notes": ["Spin–orbit coupling is left out, which can move the gradients at and beside Ir, In and Bi. In our tests it moved some heavy elements' by next to nothing, and Bi's in Bi₂Se₃ by over half.", "Where the asymmetry is near 1, the signs and Vzz's axis say little.", "The remaining notes are on the crystal's structure and ground state.", "In an intermetallic compound, boride, carbide or silicide of a transition metal, the gap in r²SCAN can be too wide as well as too narrow."], "values": {"sites": {"Ir": {"isomer_shift_mm_per_s": 1.0, "quadrupole_splitting_mm_per_s": -2.09, "Vzz_1e21_V_per_m2": -12.0, "asymmetry": 0.9, "Vzz_axis": "at 89° to its shortest bond (to Nb)"}}}, "structure": {"cell": {"a": 6.257, "c": 12.548}, "sites": [["Nb", "8c", 0, 0, 0.2448], ["Ir", "8d", 0.2481, 0.25, 0.125], ["In", "4a", 0, 0, 0], ["Bi", "4b", 0, 0, 0.5]], "relaxed_in": "r²SCAN", "starting_structure": "a calculated one from the Open Quantum Materials Database"}, "ground_state": {"method": "r²SCAN", "program": "dft", "energy_above_hull_meV_per_atom": 21, "magnetic_order": "none"}, "notes_on_the_results": {"notes": ["The parameters are for atoms at rest. Velocities are for the γ ray of 73 keV. The splitting has the sign of eQVzz, for the ground level's tabulated quadrupole moment Q of +751 mb (Stone, IAEA, INDC(NDS)-0833, 2021).", "By Löwdin's projections in the DFT code, Ir's d orbitals hold 8.03 electrons, and dxy + dx²−y² − (dxz + dyz)/2 − dz² is −0.03, with z along the axis of Vzz. These counts move charge from anions to cations, so they compare only between sites with like neighbours, and to about 0.03 electron. A positive imbalance makes Vzz more positive, but uneven p orbitals, which aren't counted, often outweigh it.", "The isomer shift is against Ir metal, from the density at the nucleus by a straight line that is fitted to the measured shifts of 7 sites. So few sites make the known error itself unsure, and five of them are complex ions, which we calculated in salts of our own choice."]}, "run_times": {"this_property": ["r²SCAN single point with electric field gradients (12 atoms, 147 k-points): 27 s on 4 vCPUs (Intel Xeon).", "r²SCAN single point (12 atoms, 147 k-points): 22 s on 4 vCPUs (AMD EPYC).", "Together these used 3.3 vCPU-minutes."]}}